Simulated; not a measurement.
{"formula": "ZrNb2Al", "space_group": "P4/mmm", "property": "optical response and colour of a metal", "method": {"name": "r²SCAN", "program": "dft", "known_error": "In our tests on 21 metals, its reflectance near 633 nm missed the measured one by 4 percentage points in the median, but by 19 to 28 in copper, TiN and AuAl₂, and in an earlier test by 38 in VN."}, "notes": ["The spectrum is that of independent particles, without local fields or spin–orbit coupling. The free electrons' damping isn't calculated, but taken as 0.1 eV. The transitions between bands are smeared by 0.1 eV, and their lifetimes, which would smooth peaks and dips, are left out.", "A reflectance is a flat surface's at normal incidence, and the colour is that of its mirror reflection in daylight. They and ε are means over polarisations. The film is free-standing and has that mean ε, and the sunlight is AM1.5G. The sphere is far smaller than the wavelength, and a value for a range is a mean over photon energy.", "The lowest plasmon is taken as the first energy at which ε₁ rises through zero with an ε₂ under 2, or under 5 if that zero is sharp. The strongest peak of energy loss can lie far higher. Over 8 eV ε₁ often grazes zero, so the plasmon can be many eV wide, and another zero could have counted. Its energy hasn't been tested against measurement."], "values": {"unscreened_plasma_energy_of_free_electrons_eV": 4.38, "least_unscreened_plasma_energy_over_polarisations_eV": 3.88, "polarisation_of_plasmon_and_onset": "across c", "lowest_plasmon_eV": 17.91, "interband_onset_eV": null, "reflectance_percent": {"450 nm": 58, "550 nm": 57, "633 nm": 59, "650 nm": 60}, "permittivity_at_633_nm": {"ε1": -0.02, "ε2": 29}, "interband_ε2": {"0.5 eV": 61, "0.75 eV": 59, "1 eV": 40, "1.25 eV": 31, "1.5 eV": 30, "2 eV": 28, "3 eV": 21, "5 eV": 6.5}, "plasmonic_quality_−ε1/ε2_at_633_nm": 0.0, "colour_CIELAB": {"L*": 81, "a*": 1, "b*": 0, "C*": 1}, "sunlight_absorbed_by_an_opaque_piece_percent": 38, "daylight_through_a_10_nm_film_percent": 16, "width_of_hyperbolic_range_eV": 0.0, "absorption_of_a_small_sphere_in_water_um2_per_um3": {"400 to 700 nm": 11, "700 to 1350 nm": 4.1}, "mean_interband_ε2_from_800_to_2500_nm": 43}, "structure": {"cell": {"a": 4.017, "c": 4.615}, "sites": [["Zr", "1a", 0, 0, 0], ["Nb", "2e", 0, 0.5, 0.5], ["Al", "1c", 0.5, 0.5, 0]], "relaxed_in": "r²SCAN", "starting_structure": "a calculated one from the Alexandria database"}, "ground_state": {"method": "r²SCAN", "program": "dft", "energy_above_hull_meV_per_atom": 95, "magnetic_order": "none"}, "notes_on_the_results": {"notes": ["The free electrons' plasma energy is 4.38 eV (4.6 across c and 3.9 along c). The plasmon is given for light polarised across c, where the crystal conducts best. That polarisation's ε₁ first rises through zero at 1.43 eV, but with an ε₂ of 30 that is too damped to count as a plasmon. The lowest zero that is sharp, or has little loss, is the plasmon at 17.91 eV.", "Up to 8 eV, the mean ε₂ of the transitions between bands has a local peak of 8.0 at 5.7 eV. For light polarised across c, the ε₂ of the transitions between bands is already over 1 at 0.3 eV, the lowest energy that is looked at, so no onset is given. A clear window, in which it stays under 1 just above the plasmon, is looked for only where the plasmon lies under 5 eV.", "At 633 nm, by axis, ε is −1.5 + 28i across c and 2.8 + 29i along c. Depending on the polarisation, it reflects 60% across c and 58% along c, a contrast of 2 points.", "The absorption of a small sphere of it in water has no strong, clear peak between 0.5 and 5 eV, but rises to 82 μm² per μm³ by 5 eV. The sphere's plasmon needs ε₁ near −3.5 and a small ε₂.", "From 0.91 eV to 1.42 eV, ε₁ is negative for one polarisation and positive for another, and that is the widest of several such stretches. But to count as hyperbolic it has to be larger in size than ε₂ in both, and no such range is 0.05 eV wide. Within that stretch it comes nearest at 1.12 eV, where ε is −12 + 38i across c and 9.9 + 30i along c."]}, "run_times": {"this_property": ["r²SCAN single point with independent-particle optics (4 atoms, 768 k-points, 384-point k-mesh for the optics, 59 bands, k·p interpolation between the k-points): 32 s on 4 vCPUs (Intel Xeon)."]}}